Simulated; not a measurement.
{"formula": "RhPtGaAl", "space_group": "P4mm", "property": "optical response and colour of a metal", "method": {"name": "r²SCAN", "program": "dft", "known_error": "In our tests on 21 metals, its reflectance near 633 nm missed the measured one by 4 percentage points in the median, but by 19 to 28 in copper, TiN and AuAl₂, and in an earlier test by 38 in VN."}, "notes": ["The spectrum is that of independent particles, without local fields or spin–orbit coupling. The free electrons' damping isn't calculated, but taken as 0.1 eV. The transitions between bands are smeared by 0.1 eV, and their lifetimes, which would smooth peaks and dips, are left out.", "A reflectance is a flat surface's at normal incidence, and the colour is that of its mirror reflection in daylight. They and ε are means over polarisations. The film is free-standing and has that mean ε, and the sunlight is AM1.5G. The sphere is far smaller than the wavelength, and a value for a range is a mean over photon energy.", "The lowest plasmon is taken as the first energy at which ε₁ rises through zero with an ε₂ under 2, or under 5 if that zero is sharp. The strongest peak of energy loss can lie far higher. Over 8 eV ε₁ often grazes zero, so the plasmon can be many eV wide, and another zero could have counted. Its energy hasn't been tested against measurement."], "values": {"unscreened_plasma_energy_of_free_electrons_eV": 6.2, "least_unscreened_plasma_energy_over_polarisations_eV": 4.1, "polarisation_of_plasmon_and_onset": "across c", "lowest_plasmon_eV": 19.68, "interband_onset_eV": null, "reflectance_percent": {"450 nm": 39, "550 nm": 44, "633 nm": 56, "650 nm": 58}, "permittivity_at_633_nm": {"ε1": -4.3, "ε2": 9.0}, "interband_ε2": {"0.5 eV": 51, "0.75 eV": 45, "1 eV": 19, "1.25 eV": 12, "1.5 eV": 12, "2 eV": 8.3, "3 eV": 9.7, "5 eV": 6.4}, "plasmonic_quality_−ε1/ε2_at_633_nm": 0.48, "colour_CIELAB": {"L*": 73, "a*": 7, "b*": 7, "C*": 10}, "sunlight_absorbed_by_an_opaque_piece_percent": 38, "daylight_through_a_10_nm_film_percent": 44, "width_of_hyperbolic_range_eV": 0.0, "absorption_of_a_small_sphere_in_water_um2_per_um3": {"400 to 700 nm": 23, "700 to 1350 nm": 5.5}, "mean_interband_ε2_from_800_to_2500_nm": 26}, "structure": {"cell": {"a": 3.12, "c": 5.749}, "sites": [["Rh", "1a", 0, 0, 0], ["Pt", "1a", 0, 0, 0.4978], ["Ga", "1b", 0.5, 0.5, 0.7589], ["Al", "1b", 0.5, 0.5, 0.2455]], "relaxed_in": "r²SCAN", "starting_structure": "a calculated one from the Alexandria database"}, "ground_state": {"method": "r²SCAN", "program": "dft", "energy_above_hull_meV_per_atom": 104, "magnetic_order": "none"}, "notes_on_the_results": {"notes": ["The free electrons' plasma energy is 6.20 eV (7.0 across c and 4.1 along c). The plasmon is given for light polarised across c, where the crystal conducts best. That polarisation's ε₁ first rises through zero at 2.56 eV, but with an ε₂ of 8.5 that is too damped to count as a plasmon. The lowest zero that is sharp, or has little loss, is the plasmon at 19.68 eV.", "Up to 8 eV, the mean ε₂ of the transitions between bands has a local peak of 11 at 2.8 eV. For light polarised across c, the ε₂ of the transitions between bands is already over 1 at 0.3 eV, the lowest energy that is looked at, so no onset is given. A clear window, in which it stays under 1 just above the plasmon, is looked for only where the plasmon lies under 5 eV.", "At 633 nm, by axis, ε is −7.6 + 8.4i across c and 2.1 + 10i along c. Depending on the polarisation, it reflects 64% across c and 39% along c, a contrast of 25 points.", "Between 0.5 and 5 eV, a small sphere of it in water absorbs with its most prominent peak at 4.88 eV, where its cross-section for each volume is 49 μm² per μm³ and ε is 1.2 + 6.4i for the polarisation that absorbs most. The sphere's plasmon needs ε₁ near −3.5 and a small ε₂.", "From 1.56 eV to 2.56 eV, ε₁ is negative for one polarisation and positive for another. But to count as hyperbolic it has to be larger in size than ε₂ in both, and no such range is 0.05 eV wide. Within that stretch it comes nearest at 2.18 eV, where ε is −3.9 + 7.7i across c and 4.8 + 9.8i along c."]}, "run_times": {"this_property": ["r²SCAN single point with independent-particle optics (4 atoms, 980 k-points, 245-point k-mesh for the optics, 56 bands, k·p interpolation between the k-points): 55 s on 4 vCPUs (Intel Xeon)."]}}